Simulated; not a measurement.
{"formula": "CsLiCdO2", "space_group": "C2/m", "property": "refractive index and optical absorption", "method": {"name": "r²SCAN by independent particles, moved to HSE06's gap, without excitons, local fields, phonons or spin–orbit coupling", "program": "dft", "known_error": "In our tests on 54 crystals with direct gaps over 1.2 eV, it missed the refractive index measured below the gap by 3% on average, while Abbe numbers were about a quarter too high, and absorption near the edge was often only half the measured."}, "notes": ["The onsets share the error of HSE06's gap. In our tests on 31 oxides and halides of Zn, Cd, Ga, In, Ge, Sn or Sb, HSE06's gap was nearly always narrower than the measured one, by 0.55 eV on average.", "The remaining notes are on the crystal's structure and ground state.", "The gap of an oxide of Zn, Cd, In or tetravalent Sn in r²SCAN is often half the real one."], "values": {"refractive_index_at_long_wavelengths": 1.91, "electronic_permittivity": 3.65, "refractive_index_at_589_nm": 1.98, "refractive_index_at_589_nm_by_polarisation": {"at 16° from c": 1.92, "along b": 2.01, "at 27° from a": 2.02}, "birefringence_at_long_wavelengths": 0.077, "birefringence_at_589_nm": 0.102, "abbe_number": 14, "onset_of_direct_absorption_at_1_per_μm_eV": 3.01, "onset_above_band_gap_eV": 0.11, "onset_of_direct_absorption_at_10_per_μm_eV": 3.94, "direct_absorption_at_589_nm_per_μm": 0, "efficiency_of_an_ideal_solar_cell_0.5_μm_thick_by_direct_absorption_percent": 4.3}, "structure": {"cell": {"a": 11.53, "b": 3.681, "c": 8.385, "beta": 101.5}, "sites": [["Cs", "4i", 0.1592, 0, 0.1459], ["Li", "4i", 0.1888, 0, 0.5443], ["Cd", "4i", 0.4526, 0, 0.326], ["O", "4i", 0.1325, 0, 0.7746], ["O", "4i", 0.3606, 0, 0.5512]], "relaxed_in": "r²SCAN", "starting_structure": "a calculated one from the Alexandria database"}, "ground_state": {"method": "r²SCAN", "program": "dft", "energy_above_hull_meV_per_atom": 1, "magnetic_order": "none"}, "notes_on_the_results": {"notes": ["Every transition is moved up by 0.87 eV, which makes the least direct gap 2.99 eV, as in HSE06. The band gap in HSE06 is 2.90 eV, and without phonons nothing is absorbed between the two.", "The transition across r²SCAN's least direct gap, at Γ, is allowed: its Kane energy 2|p|²/m is 1.27 eV, as a mean over polarisations. Another strong transition lies only 0.05 eV higher, and isn't counted.", "Some polarisation reaches 1 per μm at 2.99 eV, and at 3.10 eV all of them do, a spread of 0.11 eV. The first polarisation lies along b and the last at 23° from c, 90° apart.", "Up to 10 eV, the mean ε₂, smoothed by 0.1 eV, has peaks of 2.8 at 5.8 eV and 2.6 at 8.6 eV.", "Sunlight (AM1.5G) offers 2.5 mA/cm² above the band gap of 2.90 eV, of which a film 500 nm thick on a mirror, with no reflection at its front, absorbs 1.8 by direct transitions. With only the radiative loss of a perfect absorber with that gap, a film's efficiency would be 4.3%.", "The remaining notes are on the crystal's structure and ground state.", "The crystal's relaxation began in space group P-1 with 10 atoms in the primitive cell, and ended within 0.03 Å of the higher symmetry of space group C2/m."]}, "run_times": {"this_property": ["HSE06 single point with band energies (10 atoms, 64 k-points, bands at 1 k-point): 16 s on 16 vCPUs (Intel Xeon).", "r²SCAN single point with independent-particle optics (10 atoms, 120 k-points, 80 bands, k·p interpolation between the k-points): 57 s on 4 vCPUs (Intel Xeon).", "r²SCAN single point with independent-particle optics (10 atoms, 120 k-points, 1 k-point for the optics, 16 empty bands): 30 s on 4 vCPUs (Intel Xeon).", "Together these used 10 vCPU-minutes."]}}